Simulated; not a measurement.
{"formula": "Cd2SnGeP4", "space_group": "I-4", "property": "point defect", "of": {"defect": "P vacancy"}, "method": {"name": "HSE06 supercell at one k-point, with the atoms held where r²SCAN left them after a search in PBEsol, and corrected for its size", "program": "VASP 6.6.1, with our DFT code for the band gap and the permittivities, and pydefect 0.10.1 for the correction", "known_error": "Seven anion vacancies' levels were 0.5 eV from measured ones on average."}, "structure": {"cell": {"a": 5.845, "c": 11.227}, "sites": [["Cd", "2a", 0, 0, 0], ["Cd", "2c", 0, 0.5, 0.25], ["Sn", "2b", 0, 0, 0.5], ["Ge", "2d", 0, 0.5, 0.75], ["P", "8g", 0.2293, 0.2649, 0.6309]], "relaxed_in": "r²SCAN", "starting_structure": "a calculated one from the Open Quantum Materials Database"}, "values": {"host_band_gap_eV": 1.4, "stable_charges": [1, 0, -1], "transition_levels": [{"charges": "+1/0", "above_valence_band_eV": 0.6, "below_conduction_band_eV": 0.8}, {"charges": "0/-1", "above_valence_band_eV": 0.87, "below_conduction_band_eV": 0.53}]}, "ground_state": {"method": "r²SCAN", "program": "our DFT code", "energy_above_hull_meV_per_atom": 4, "magnetic_order": "none"}, "notes_on_the_results": {"notes": ["Charges from +3 to −1 were calculated, in a supercell of 48 atoms whose images lie 10.8 Å apart. There, at one mean-value k-point, away from Γ, VASP relaxed 13 defect structures with PBEsol, and then, with r²SCAN, the best at each charge that the defect held. A relaxation stops, often at its first step in the second functional, once it is predicted to gain under 4 meV more in the first or 8 meV in the second, and that gain is counted. One that runs out of steps may have up to 50 meV left. The size correction (after Kumagai and Oba) uses a static permittivity of 13.4.", "VASP then ran HSE06 on five of the defect's structures and on the perfect cell, with the atoms held. Those are the states that were stable in r²SCAN or might become so, and the hybrid hasn't tested any other charge. The valence-band top is the perfect cell's highest level, moved by r²SCAN's step from its k-point to the true top, and the gap of 1.4 eV is HSE06's by our DFT code. These values leave out spin–orbit coupling, which hardly changes the ground state's gap.", "As the Fermi level rises through the gap, the defect's charge goes from +1 to 0, then −1. (+1/0) lies 0.60 eV above the valence-band top and 0.80 eV below the conduction-band bottom. (0/−1) lies 0.87 eV above the valence-band top and 0.53 eV below the conduction-band bottom.", "Counting from the valence-band top, the study from r²SCAN's energies, in the same gap, has (+1/0) at 0.57 eV; (0/−1) at 0.85 eV.", "At a charge of +1, its nearest Ge (at first 2.34 Å away) moves about 0.2 Å outwards, its nearest Sn (at first 2.52 Å away) moves about 0.5 Å inwards, and its 2 nearest Cd (at first 2.56 to 2.59 Å away) move about 0.3 Å outwards. At a charge of 0, with one unpaired electron and 45% of the atoms' spin on one Ge and one Sn, its nearest Ge (at first 2.34 Å away) moves about 0.15 Å inwards, its nearest Sn (at first 2.52 Å away) moves about 0.45 Å inwards, and its 2 nearest Cd (at first 2.56 to 2.59 Å away) move about 0.3 Å outwards. At a charge of −1, its nearest Ge (at first 2.34 Å away) moves about 0.35 Å inwards, its nearest Sn (at first 2.52 Å away) moves about 0.45 Å inwards, and its 2 nearest Cd (at first 2.56 to 2.59 Å away) move about 0.25 Å outwards.", "The remaining notes are on the crystal's structure and ground state.", "At its size, the gap in r²SCAN is typically 20 to 40% too narrow, by our tests, and can be under half the real one."]}, "run_times": {"this_property": ["Our DFT code, r²SCAN single point (8 atoms, 4×4×4 k-mesh): 6 s on 4 vCPUs (Intel Xeon 6975P-C).", "Our DFT code, HSE06 single point with band energies (8 atoms, 75 k-points, bands at 3 k-points): 63 s on 16 vCPUs (AMD EPYC).", "Our DFT code, r²SCAN single point with band energies (8 atoms, 5×5×5 k-mesh, bands at 4 k-points): 11 s on 4 vCPUs (AMD EPYC).", "Our DFT code, r²SCAN DFPT Γ-point phonons, permittivity and Born charges with their ground state (8 atoms, 128 k-points, further k-points of its own for the field's response): 97 s on 16 vCPUs (AMD EPYC).", "pydefect, finite-size charge corrections, 18 runs: 2 to 3 s each on 4 vCPUs, summing to 47 s.", "Its runs, timed or not, include those on the perfect crystal, and the semilocal search for the defect's structures."]}}